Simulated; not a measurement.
{"formula": "FeP5O15", "space_group": "P2_1/m", "property": "band gap", "method": {"name": "HSE06, without phonons or spin–orbit coupling", "program": "dft", "known_error": "In our tests on 44 magnetic insulators of 3d metals, HSE06 missed the measured gap, mostly an edge of absorption, by 0.7 eV on average, and was usually too wide."}, "notes": ["Excitations within a partly filled d shell can absorb light far below this gap.", "Coordinates of k are in the reciprocal axes of the conventional cell.", "The remaining notes are on the crystal's structure and ground state.", "r²SCAN+U+rVV10 can choose the wrong magnetic order, or give one to a crystal that really has none."], "caution": "Some of these results are doubtful; see the notes after them.", "values": {"band_gap_eV": 2.51, "gap_type": "direct", "valence_top_at": "zone-boundary point k = (0.5, 0, −0.5)", "conduction_bottom_at": "zone-boundary point k = (0.5, 0, −0.5)", "least_direct_gap_eV": 2.51, "sizes_of_the_largest_moments_within_atomic_spheres_μB": {"Fe": 4.12, "O": 0.39}}, "structure": {"cell": {"a": 5.062, "b": 13.595, "c": 8.843, "beta": 105.73}, "sites": [["Fe", "2a", 0, 0, 0], ["P", "2e", 0.453, 0.25, 0.5104], ["P", "4f", 0.418, 0.0741, 0.3241], ["P", "4f", 0.4747, 0.6408, 0.97], ["O", "2e", 0.4149, 0.25, 0.6729], ["O", "2e", 0.4184, 0.25, -0.0033], ["O", "2e", 0.7574, 0.25, 0.5315], ["O", "4f", 0.1808, 0.018, 0.2273], ["O", "4f", 0.2018, 0.6284, 1.0006], ["O", "4f", 0.2972, 0.075, 0.9454], ["O", "4f", 0.2982, 0.1613, 0.407], ["O", "4f", 0.3488, 0.5213, 0.5602], ["O", "4f", 0.429, 0.6332, 0.7833]], "relaxed_in": "r²SCAN+U+rVV10 (U = 2.5 eV on Fe)", "starting_structure": "a calculated one from the Alexandria database"}, "ground_state": {"method": "r²SCAN+U+rVV10", "program": "dft", "energy_above_hull_meV_per_atom": 126, "band_gap_eV": 1.13, "magnetic_order": "ferromagnetic"}, "notes_on_the_results": {"notes": ["Both edges belong to the majority spin.", "The valence bands are as high at the zone-boundary point k = (0.5, 0, 0), to within 0.01 eV.", "The conduction bands are as low at a point near k = (0.26, 0, −0.38), to within 0.01 eV.", "HSE06's run for the gap ends with other moments than the ground state's: the net moment per formula unit goes from 7.00 to 5.00 μB and some moments are opposed to the others."]}, "run_times": {"this_property": ["HSE06 single point with band energies (42 atoms, 12 k-points, bands at 6 k-points, spin-polarised): 49 s on 32 vCPUs (AMD EPYC)."]}}